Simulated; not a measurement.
{"formula": "YSc3Ir2", "space_group": "Pmc2_1", "property": "Mössbauer parameters", "of": {"nucleus": "193Ir"}, "method": {"name": "r²SCAN", "program": "dft", "known_error": "These runs use's own PAW data, which differ from the ground state's."}, "notes": ["Spin–orbit coupling is left out, which can move the gradients at and beside Ir. In our tests it moved some heavy elements' by next to nothing, and Bi's in Bi₂Se₃ by over half."], "values": {"sites": {"Ir1": {"isomer_shift_mm_per_s": 2.6, "quadrupole_splitting_mm_per_s": -2.91, "Vzz_1e21_V_per_m2": -18.3, "asymmetry": 0.41, "Vzz_axis": "at 65° to its shortest bond (to Sc)"}, "Ir2": {"isomer_shift_mm_per_s": 2.62, "quadrupole_splitting_mm_per_s": -5.27, "Vzz_1e21_V_per_m2": -34.2, "asymmetry": 0.06, "Vzz_axis": "at 59° to its shortest bond (to Sc)"}}, "mean_isomer_shift_mm_per_s": 2.61}, "structure": {"cell": {"a": 4.186, "b": 8.624, "c": 6.963}, "sites": [["Y", "2a", 0, 0.0787, 0], ["Sc", "2a", 0, 0.3303, 0.3655], ["Sc", "2b", 0.5, 0.1924, 0.6529], ["Sc", "2b", 0.5, 0.4151, 0.0225], ["Ir", "2a", 0, 0.3578, 0.7619], ["Ir", "2b", 0.5, 0.1518, 0.27]], "relaxed_in": "r²SCAN", "starting_structure": "a calculated one from the Alexandria database"}, "ground_state": {"method": "r²SCAN", "program": "dft", "energy_above_hull_meV_per_atom": 22, "magnetic_order": "none"}, "notes_on_the_results": {"notes": ["The parameters are for atoms at rest. Velocities are for the γ ray of 73 keV. The splitting has the sign of eQVzz, for the ground level's tabulated quadrupole moment Q of +751 mb (Stone, IAEA, INDC(NDS)-0833, 2021). A site's number counts its element's sites in the structure's order.", "By Löwdin's projections in the DFT code, Ir1's d orbitals hold 8.20 electrons, and dxy + dx²−y² − (dxz + dyz)/2 − dz² is 0.00, with z along the axis of Vzz; Ir2's d orbitals hold 8.21 electrons, and dxy + dx²−y² − (dxz + dyz)/2 − dz² is +0.02, with z along the axis of Vzz. These counts move charge from anions to cations, so they compare only between sites with like neighbours, and to about 0.03 electron. A positive imbalance makes Vzz more positive, but uneven p orbitals, which aren't counted, often outweigh it.", "The isomer shift is against Ir metal, from the density at the nucleus by a straight line that is fitted to the measured shifts of 7 sites. So few sites make the known error itself unsure, and five of them are complex ions, which we calculated in salts of our own choice."]}, "run_times": {"this_property": ["r²SCAN single point with electric field gradients (12 atoms, 770 k-points): 4.6 min on 4 vCPUs (Intel Xeon).", "r²SCAN single point with electric field gradients on a coarser k-mesh as a check (12 atoms, 320 k-points): 2.3 min on 4 vCPUs (Intel Xeon).", "r²SCAN single point (12 atoms, 320 k-points): 71 s on 4 vCPUs (AMD EPYC).", "Together these used 32 vCPU-minutes."]}}